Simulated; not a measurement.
{"material": "amorphous Ga₀.₉Nb₀.₁O₁.₆ on GaN", "family": "amorphous insulators on GaN and silicon carbide", "design": {"channel": "GaN", "host": "Ga", "guest": "Nb", "share": 0.1, "nitrogen": 0}, "what": "one cell of amorphous Ga₀.₉Nb₀.₁O₁.₆", "formula": "Ga41Nb5O74", "method": "Quenched from the melt with the learned potential PET-MAD, which also gave the vibrations, and relaxed with its cell in r²SCAN (our DFT code). The gap with vibrations is from one snapshot, so its difference from the gap at rest is noisy. A gap is at Γ. It passes over one filled level for every 20 anions, and up to as many empty ones that are spread over fewer than ten atoms. The optical permittivity is from r²SCAN in VASP.", "check_against_measurements": {"summary": "Barriers for holes were compared with 18 photoemission values from three groups, mostly of simple oxides on GaN. A change of insulator within one group's values was 0.63 eV off, against 1.03 eV for predicting no change, but among the metal oxides alone it was hardly better than predicting no change. Barriers for electrons failed the same check (1.6 eV off, no better than no change), and oxynitrides, the interface's own dipole and the other properties are unchecked.", "properties": {"barrier for holes": {"bar": "missed, with an error in a change of 0.63 eV, where 0.5 was allowed and predicting no change gives 1.03", "least_change_taken_as_resolved": "0.65 eV"}}, "failed": {"barrier for electrons": "an error in a change of 1.63 eV, against a bar of 0.50 and 1.60 for predicting no change"}}, "known_limit": "Against 12 measured cases on GaN and SiC, ten of this method's conduction edges were within about 0.8 eV, as often high as low. MgO's was about 3 eV too low, and that of an oxide of Al and Ti 1.5 eV too high. So a change in the barrier for electrons between insulators was no better than predicting none.", "caveats": ["By our own rule, a cell is partly crystallised if its cations' strongest Bragg peak is over half a perfect crystal's. Glassy ones have 0.15 to 0.4 of it, and some lie between.", "The hybrid's gaps of these glasses can miss those of real films by about 2 eV either way. Silica's is 9.9 eV against a measured 8.9 (Afanas'ev and Stesmans, 2000), and MgO's barriers on GaN are 2.3 eV for holes and 0.1 for electrons, against a measured 1.2 and 2.8 (Supardan and colleagues, 2019)."], "quench_ps": 15.0, "partly_crystallised": false, "density_g_cm3": 4.884, "optical_permittivity_zz": 3.551, "gap_ev": {"r2scan": 2.993, "hse06": 4.156, "dielectric_dependent_pbe0": 5.218, "dielectric_dependent_pbe0_with_vibrations": 5.112}, "cations": {"Ga": {"anions_around": 4.439, "median_bond_angstrom": 1.876}, "Nb": {"anions_around": 5.8, "median_bond_angstrom": 2.008}}, "largest_force_left_ev_angstrom": 0.056, "structure_from_learned_potential": {"lattice_angstrom": [[11.537, 0.0, 0.0], [0.0, 11.537, 0.0], [0.0, 0.0, 11.537]], "sites_fractional": [["O", 0.428, 0.2575, 0.8258], ["Ga", 0.7954, 0.4902, 0.4255], ["Ga", 0.1961, 0.1049, 0.0656], ["Ga", 0.8423, 0.4817, 0.7393], ["Nb", 0.8503, 0.2817, 0.1921], ["O", 0.1767, 0.8655, 0.0469], ["O", 0.7349, 0.7621, 0.0827], ["O", 0.7758, 0.9988, 0.6903], ["O", 0.0072, 0.014, 0.5631], ["Ga", 0.0928, 0.0872, 0.6775], ["O", 0.8683, 0.221, 0.5623], ["Ga", 0.29, 0.9383, 0.5691], ["O", 0.2658, 0.4669, 0.814], ["O", 0.4327, 0.6403, 0.2866], ["Ga", 0.7384, 0.6375, 0.1914], ["Ga", 0.075, 0.893, 0.4767], ["O", 0.6873, 0.3199, 0.175], ["Ga", 0.4137, 0.8217, 0.3057], ["O", 0.6834, 0.5606, 0.3262], ["Ga", 0.6128, 0.3103, 0.3245], ["O", 0.6299, 0.2327, 0.6542], ["O", 0.2344, 0.0267, 0.709], ["O", 0.2929, 0.2344, 0.3542], ["O", 0.8038, 0.3317, 0.7779], ["O", 0.533, 0.194, 0.0549], ["O", 0.8224, 0.76, 0.2943], ["Ga", 0.6137, 0.3832, 0.5953], ["O", 0.2039, 0.028, 0.2075], ["Ga", 0.9767, 0.5314, 0.0503], ["O", 0.7747, 0.7933, 0.8537], ["O", 0.4808, 0.8257, 0.1554], ["O", 0.931, 0.811, 0.5308], ["Ga", 0.3514, 0.5008, 0.6783], ["O", 0.2742, 0.4594, 0.1578], ["O", 0.1005, 0.6278, 0.222], ["O", 0.1075, 0.6119, 0.5842], ["O", 0.8883, 0.9458, 0.9439], ["O", 0.647, 0.9718, 0.9837], ["Ga", 0.833, 0.9163, 0.2832], ["Ga", 0.2026, 0.716, 0.6911], ["O", 0.0436, 0.3887, 0.4532], ["O", 0.298, 0.0641, 0.9439], ["Nb", 0.3522, 0.9451, 0.8255], ["Ga", 0.859, 0.9462, 0.5693], ["Ga", 0.0064, 0.3122, 0.5829], ["O", 0.8096, 0.1534, 0.0819], ["Ga", 0.7236, 0.5033, 0.9513], ["Ga", 0.6223, 0.8762, 0.1057], ["Ga", 0.4037, 0.1833, 0.9662], ["O", 0.8601, 0.6338, 0.6866], ["O", 0.9164, 0.1762, 0.2941], ["O", 0.6127, 0.7838, 0.6895], ["O", 0.5001, 0.4409, 0.6983], ["Ga", 0.8142, 0.1706, 0.4194], ["O", 0.3749, 0.8233, 0.4589], ["O", 0.4385, 0.9989, 0.3135], ["Ga", 0.2785, 0.4949, 0.9845], ["Ga", 0.6672, 0.1321, 0.0067], ["O", 0.4836, 0.0426, 0.7975], ["O", 0.9208, 0.5887, 0.4268], ["O", 0.7558, 0.4559, 0.5791], ["O", 0.9996, 0.4236, 0.7075], ["Ga", 0.5104, 0.3925, 0.8504], ["Ga", 0.1406, 0.7406, 0.9397], ["O", 0.5943, 0.8911, 0.4718], ["Ga", 0.3382, 0.8034, 0.0674], ["Ga", 0.5303, 0.5555, 0.3793], ["O", 0.1712, 0.8305, 0.5849], ["O", 0.7867, 0.3419, 0.3609], ["O", 0.2774, 0.4109, 0.5665], ["O", 0.1123, 0.478, 0.9739], ["Nb", 0.5083, 0.7856, 0.5653], ["O", 0.138, 0.2224, 0.602], ["Ga", 0.7493, 0.9539, 0.8491], ["O", 0.9959, 0.706, 0.0125], ["Ga", 0.8654, 0.79, 0.9872], ["Ga", 0.7212, 0.6915, 0.7481], ["O", 0.8869, 0.5787, 0.1788], ["Nb", 0.8101, 0.1847, 0.7285], ["O", 0.0572, 0.8228, 0.3335], ["O", 0.6854, 0.5473, 0.8016], ["O", 0.4334, 0.4434, 0.9847], ["Ga", 0.2792, 0.2543, 0.5271], ["O", 0.6486, 0.1621, 0.383], ["Ga", 0.9615, 0.6774, 0.293], ["Ga", 0.4871, 0.1667, 0.6987], ["O", 0.2738, 0.7859, 0.2277], ["Ga", 0.1031, 0.4909, 0.8115], ["O", 0.9518, 0.3736, 0.1219], ["Ga", 0.9348, 0.0499, 0.0529], ["O", 0.5418, 0.6378, 0.5136], ["O", 0.3473, 0.6548, 0.6571], ["O", 0.3, 0.2298, 0.0899], ["O", 0.1021, 0.6506, 0.8051], ["Ga", 0.2965, 0.0719, 0.3314], ["O", 0.2498, 0.5451, 0.3818], ["O", 0.4183, 0.8552, 0.9397], ["Ga", 0.5933, 0.0102, 0.3632], ["O", 0.6494, 0.5412, 0.0872], ["O", 0.0544, 0.1408, 0.024], ["O", 0.9533, 0.9458, 0.1757], ["O", 0.2119, 0.0087, 0.4491], ["Ga", 0.3302, 0.3195, 0.2191], ["O", 0.3976, 0.1612, 0.5687], ["O", 0.4836, 0.3659, 0.2317], ["Ga", 0.9578, 0.6608, 0.5671], ["O", 0.2703, 0.655, 0.0289], ["O", 0.2269, 0.8222, 0.822], ["Ga", 0.1183, 0.8872, 0.198], ["O", 0.6394, 0.3644, 0.9422], ["O", 0.7276, 0.1232, 0.8582], ["O", 0.9653, 0.1473, 0.7587], ["Ga", 0.1531, 0.4912, 0.4932], ["O", 0.5511, 0.4024, 0.4454], ["Nb", 0.2579, 0.6061, 0.2386], ["Ga", 0.5621, 0.3931, 0.0892], ["O", 0.4029, 0.8832, 0.6679], ["O", 0.6814, 0.959, 0.2343], ["O", 0.8143, 0.0026, 0.4236], ["O", 0.8772, 0.5129, 0.9211]]}, "structure_after_r2scan": {"lattice_angstrom": [[11.29, 0.08, 0.149], [0.08, 11.727, -0.1], [0.149, -0.1, 11.578]], "sites_fractional": [["O", 0.4319, 0.2521, 0.8279], ["Ga", 0.7998, 0.4869, 0.4236], ["Ga", 0.1956, 0.1024, 0.0709], ["Ga", 0.8412, 0.4829, 0.7386], ["Nb", 0.8554, 0.2789, 0.1897], ["O", 0.1795, 0.8619, 0.0471], ["O", 0.7346, 0.7599, 0.0815], ["O", 0.77, 0.0038, 0.6924], ["O", 0.0044, 0.0104, 0.5688], ["Ga", 0.0921, 0.0886, 0.6756], ["O", 0.8682, 0.2184, 0.5616], ["Ga", 0.2896, 0.9358, 0.5697], ["O", 0.2697, 0.4625, 0.8154], ["O", 0.4333, 0.6388, 0.2878], ["Ga", 0.7347, 0.6382, 0.1917], ["Ga", 0.073, 0.8914, 0.4791], ["O", 0.6905, 0.3234, 0.1755], ["Ga", 0.412, 0.8254, 0.303], ["O", 0.6864, 0.5544, 0.3239], ["Ga", 0.6134, 0.313, 0.3249], ["O", 0.6314, 0.2288, 0.6506], ["O", 0.2345, 0.0258, 0.7097], ["O", 0.2899, 0.2336, 0.3551], ["O", 0.7973, 0.3355, 0.7718], ["O", 0.5309, 0.2003, 0.0571], ["O", 0.8138, 0.7604, 0.2956], ["Ga", 0.6178, 0.378, 0.594], ["O", 0.2027, 0.0252, 0.2093], ["Ga", 0.9727, 0.5301, 0.0482], ["O", 0.7718, 0.7976, 0.8539], ["O", 0.4819, 0.8232, 0.1536], ["O", 0.9238, 0.8121, 0.5338], ["Ga", 0.3532, 0.4979, 0.6791], ["O", 0.2711, 0.4591, 0.1579], ["O", 0.1022, 0.6346, 0.2277], ["O", 0.1055, 0.6155, 0.5804], ["O", 0.8901, 0.9448, 0.9408], ["O", 0.6445, 0.9745, 0.9864], ["Ga", 0.8346, 0.9134, 0.2845], ["Ga", 0.2025, 0.7141, 0.6874], ["O", 0.0383, 0.391, 0.4572], ["O", 0.3013, 0.0626, 0.9471], ["Nb", 0.353, 0.9418, 0.8253], ["Ga", 0.8515, 0.9488, 0.5679], ["Ga", 0.0043, 0.311, 0.5839], ["O", 0.8089, 0.1486, 0.0864], ["Ga", 0.7175, 0.5084, 0.9522], ["Ga", 0.625, 0.8776, 0.1056], ["Ga", 0.4014, 0.185, 0.9684], ["O", 0.8588, 0.6325, 0.6886], ["O", 0.9267, 0.1801, 0.2922], ["O", 0.6187, 0.7886, 0.6864], ["O", 0.5029, 0.4347, 0.7006], ["Ga", 0.8197, 0.1711, 0.4168], ["O", 0.3826, 0.8246, 0.4572], ["O", 0.4376, 0.9999, 0.3122], ["Ga", 0.2781, 0.4941, 0.9862], ["Ga", 0.6668, 0.1314, 0.0125], ["O", 0.4853, 0.0374, 0.79], ["O", 0.9196, 0.5917, 0.4256], ["O", 0.7591, 0.4544, 0.5778], ["O", 0.002, 0.4233, 0.7087], ["Ga", 0.5122, 0.3865, 0.8512], ["Ga", 0.1436, 0.739, 0.9378], ["O", 0.6039, 0.9064, 0.4739], ["Ga", 0.3405, 0.799, 0.0659], ["Ga", 0.5311, 0.5565, 0.3817], ["O", 0.171, 0.8285, 0.5843], ["O", 0.789, 0.3397, 0.3604], ["O", 0.2767, 0.4097, 0.5675], ["O", 0.1115, 0.4784, 0.9736], ["Nb", 0.521, 0.7959, 0.5597], ["O", 0.1375, 0.2192, 0.5971], ["Ga", 0.7482, 0.9569, 0.8487], ["O", 0.9962, 0.7056, 0.0097], ["Ga", 0.8661, 0.7913, 0.9831], ["Ga", 0.7181, 0.6933, 0.7529], ["O", 0.8878, 0.5818, 0.178], ["Nb", 0.8052, 0.1876, 0.7299], ["O", 0.0471, 0.8294, 0.3345], ["O", 0.6794, 0.553, 0.8056], ["O", 0.4317, 0.4353, 0.9867], ["Ga", 0.2818, 0.2556, 0.5257], ["O", 0.6499, 0.1654, 0.3788], ["Ga", 0.9572, 0.6796, 0.2943], ["Ga", 0.4867, 0.1619, 0.697], ["O", 0.2722, 0.7854, 0.2295], ["Ga", 0.1045, 0.49, 0.8121], ["O", 0.952, 0.3752, 0.1199], ["Ga", 0.9346, 0.0442, 0.0529], ["O", 0.5545, 0.6502, 0.5051], ["O", 0.3479, 0.6475, 0.6543], ["O", 0.2942, 0.2289, 0.0947], ["O", 0.1076, 0.6467, 0.8053], ["Ga", 0.2914, 0.0729, 0.3327], ["O", 0.2485, 0.537, 0.3794], ["O", 0.4197, 0.8529, 0.9365], ["Ga", 0.5926, 0.0173, 0.3616], ["O", 0.6427, 0.5432, 0.0908], ["O", 0.0521, 0.1396, 0.0292], ["O", 0.953, 0.9405, 0.1714], ["O", 0.2115, 0.0035, 0.4502], ["Ga", 0.3251, 0.3207, 0.221], ["O", 0.4006, 0.162, 0.5666], ["O", 0.4802, 0.3664, 0.2354], ["Ga", 0.9525, 0.6641, 0.5654], ["O", 0.2744, 0.6531, 0.0269], ["O", 0.2257, 0.8222, 0.8187], ["Ga", 0.1191, 0.8844, 0.1993], ["O", 0.6426, 0.3672, 0.9432], ["O", 0.7266, 0.1269, 0.8625], ["O", 0.9638, 0.153, 0.7586], ["Ga", 0.1509, 0.4901, 0.4957], ["O", 0.551, 0.4056, 0.4487], ["Nb", 0.2613, 0.6043, 0.2412], ["Ga", 0.5619, 0.392, 0.0915], ["O", 0.4038, 0.8789, 0.6657], ["O", 0.6824, 0.9593, 0.2333], ["O", 0.8205, 0.0059, 0.4207], ["O", 0.8752, 0.5138, 0.9196]]}, "run_times": ["r²SCAN and HSE06 on the channel's crystal in our DFT code (4 atoms): 11 s on 16 vCPUs (Intel Xeon).", "melt, quench and vibrations of the glass with PET-MAD, 6 runs (120 atoms): 2,551 to 3,313 s each on 4 vCPUs (AMD EPYC).", "r²SCAN relaxation of the glass in our DFT code, 6 runs (120 atoms): 232 to 789 s each on 16 vCPUs (AMD EPYC, Intel Xeon).", "levels of the glass in our DFT code, once with HSE06 and twice with dielectric-dependent PBE0, 6 runs (120 atoms): 422 to 808 s each on 16 vCPUs (AMD EPYC, Intel Xeon).", "melt and quench of the insulator on the channel with PET-MAD, 10 runs (302 atoms): 739 to 1,854 s each on 16 vCPUs (AMD EPYC, Intel Xeon).", "r²SCAN relaxation of the stack in our DFT code, 10 runs (392 atoms): 300 to 1,055 s each on 16 vCPUs (AMD EPYC, Intel Xeon)."]}